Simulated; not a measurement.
{"formula": "Cu3Zn", "space_group": "I4/mmm", "property": "orbital make-up of the electronic states", "method": {"name": "r²SCAN, with Löwdin's projections of the states", "program": "our DFT code", "known_error": "In our tests on 61 crystals, our DFT code and VASP agreed within 0.05 eV on a centre and 1 point on a share nine times in ten, but another choice of orbitals often changes a share by 10 to 60% of itself, and typically moves a centre by 0.1 eV, or by 0.3 for an early metal's d and 0.7 for a metal's p."}, "notes": ["Our DFT code projects the states on free atoms' orbitals, made orthogonal by Löwdin's method, and our own script averages over energy, so counts and shares are approximate.", "A shell's centre is the mean energy of the middle 80% of its filled states, over all its element's atoms, and its marks are the means around their 10% and 90% points. Its count includes its share of the bonds, so a formally empty shell has one too.", "In our tests against measurement (in arXiv:1505.05245 and arXiv:2007.11150), r²SCAN put the d states of Zn and Cd 1.6 to 3.2 eV too high.", "Energies are from the Fermi level, and states are counted down to −12 eV, or −17 for Zn 3d. A shell may have gaps between its marks, so its centre is a mean and needn't be a level. Weight in a distant band can pull a mark far out, and the centre too.", "Densities of states are of both spins, and are converged to about 5%, except beside narrow peaks and in dips. Those at the Fermi level are averaged over about 0.1 eV, so beside a steep edge they take in its tail."], "caution": "Some of these results are doubtful; see the notes after them.", "structure": {"cell": {"a": 3.634, "c": 7.218}, "sites": [["Cu", "2a", 0, 0, 0], ["Cu", "4d", 0, 0.5, 0.25], ["Zn", "2b", 0, 0, 0.5]], "relaxed_in": "r²SCAN", "starting_structure": "a calculated one from the Alexandria database"}, "values": {"filled_shells": {"Cu 3d": {"electrons_per_atom": 9.8, "centre_eV": -3.22, "lower_mark_eV": -4.5, "upper_mark_eV": -2.1}, "Zn 3d": {"electrons_per_atom": 10.0, "centre_eV": -7.72, "lower_mark_eV": -7.9, "upper_mark_eV": -7.0}}, "states_at_the_fermi_level_per_eV_per_atom": 0.27, "mean_states_per_eV_per_atom_in_ranges_from_the_fermi_level": {"−1.5 to 0 eV": 0.31, "−0.3 to 0 eV": 0.29, "0 to 0.3 eV": 0.27, "0 to 1.5 eV": 0.25}, "shares_at_the_fermi_level_percent": {"Cu 3d": 24, "Zn 3d": 1, "the rest": 75}, "states_at_the_fermi_level_per_eV_per_atom_of_its_element": {"Cu 3d": 0.088, "Zn 3d": 0.008}}, "ground_state": {"method": "r²SCAN", "program": "our DFT code", "energy_above_hull_meV_per_atom": 0, "magnetic_order": "none"}, "notes_on_the_results": {"notes": ["Within 1.5 eV of the Fermi level the density of states, per eV and atom and averaged over about 0.1 eV, is highest (0.39) at the lower end of that range. Within 1.5 eV of the Fermi level it is lowest (0.20) at the upper end of that range.", "The rest of the states lies in shells that aren't named, such as most elements' outer s, or in no orbital, as between the atoms. At the Fermi level it is so large that the named shells are a poor description. Most metals' empty p shells aren't projected on, so their neighbours' counts and shares take in part of that weight."]}, "run_times": {"this_property": ["Our DFT code, r²SCAN single point with density of states (4 atoms, 11×11×11 k-mesh, 20×20×20 k-mesh for the density of states): 32 s on 4 vCPUs (Intel Xeon)."]}}